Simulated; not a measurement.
{"formula": "LiAgRuBr6", "space_group": "P-31c", "property": "Mössbauer parameters", "of": {"nucleus": "99Ru"}, "method": {"name": "r²SCAN+rVV10", "program": "dft", "known_error": "In our tests its isomer shifts missed 11 measured ones by 0.06 mm/s on average, of a range of 1.9."}, "notes": ["The parameters are for atoms at rest. Velocities are for the γ ray of 89.4 keV. The coupling is eQVzz, for the excited level's tabulated quadrupole moment Q of +231 mb (Stone, IAEA, INDC(NDS)-0833, 2021).", "The hyperfine field rests on the calculated magnetic order, leaves out its orbital and dipolar parts, which can be as large, and isn't given as a value. In our tests on two oxides, with parallel spins, it was 0.9 and 2.9 times the measured one.", "The isomer shift is against Ru metal, from the density at the nucleus by a straight line that is fitted to the measured shifts of 11 sites. Four of those are complex ions, which we calculated in salts of our own choice. We haven't compared this nucleus's calculated couplings with measured ones.", "The gradients are those of the magnetic state, whose order, uneven filling of the orbitals or slight distortion can give a site a gradient or an asymmetry that the structure's symmetry forbids.", "The gradient at Ru depends on how its open d shell is filled, which spin–orbit coupling, left out here, can change. In our tests on four salts of Fe with nearly degenerate d orbitals, the splittings were mostly 1.6 to 3 times too large.", "The remaining notes are on the crystal's structure and ground state.", "Without a U, r²SCAN+rVV10 can turn an insulating oxide or halide with moments into a metal.", "r²SCAN+rVV10 can give a metal moments that are too large, or that the real one lacks, and can choose the wrong order."], "caution": "The crystal's structure or ground state is in some doubt; see the notes after the results.", "values": {"sites": {"Ru": {"isomer_shift_mm_per_s": -0.55, "quadrupole_coupling_mm_per_s": 0.69, "Vzz_1e21_V_per_m2": 8.96, "asymmetry": 0, "Vzz_axis": "along c", "contact_hyperfine_field_T": null}}}, "structure": {"cell": {"a": 6.565, "c": 12.002}, "sites": [["Li", "2c", "1/3", "2/3", 0.25], ["Ag", "2b", 0, 0, 0], ["Ru", "2d", "2/3", "1/3", 0.25], ["Br", "12i", 0.0171, 0.3638, 0.6299]], "relaxed_in": "r²SCAN+rVV10", "starting_structure": "a calculated one from the Alexandria database"}, "ground_state": {"method": "r²SCAN+rVV10", "program": "dft", "energy_above_hull_meV_per_atom": 8, "magnetic_order": "antiferromagnetic", "kind_of_order_is_decided_in_this_method": false}, "notes_on_the_results": {"notes": ["At Ru the calculation gives a contact hyperfine field of size 25.8 T.", "By Löwdin's projections, Ru's d orbitals hold 6.79 electrons, and dxy + dx²−y² − (dxz + dyz)/2 − dz² is +0.29, with z along the axis of Vzz. These counts move charge from anions to cations, so they compare only between sites with like neighbours, and to about 0.03 electron. A positive imbalance makes Vzz more positive, but uneven p orbitals, which aren't counted, often outweigh it.", "The remaining notes are on the crystal's structure and ground state.", "The magnetic order is undecided, since the lowest states are too close to rank with confidence.", "The Ru ions lie on a symmetry axis and, by a rough count from the net moment, may have their d level partly filled. Uniform strains that split it led to no clearly lower state, but no run started from a Jahn–Teller distortion that alternates from ion to ion. So r²SCAN+rVV10 could have missed a gap that needs such a distortion, or an order of the orbitals or charges.", "The ground state leaves out spin–orbit coupling, which is strong on Ru, and can change or remove the moments, and with them the order and any gap."]}, "run_times": {"this_property": ["r²SCAN+rVV10 single point with electric field gradients, 2 runs (18 atoms, spin-polarised): 71 s (256 k-points) and 2.3 min (600 k-points) on 16 vCPUs (Intel Xeon).", "r²SCAN+rVV10 single point (18 atoms, 256 k-points, spin-polarised): 88 s on 16 vCPUs (AMD EPYC).", "Together these used 80 vCPU-minutes."]}}